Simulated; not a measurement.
{"formula": "Sr2LaIrO6", "space_group": "C2/m", "property": "magnetic ground state among collinear orders", "method": {"name": "r²SCAN", "program": "dft", "known_error": "On insulators without a U in our tests, it told rightly whether a magnet has a net moment or is an antiferromagnet in 124 of 135, missed measured ordered moments by 0.4 μB on average, and gave an order to 9 of 22 that really have none. Its competing phases and elements may have used any of our builds. Put on one zero, their energies agreed within 0.13 meV per atom in nine of ten, but about one magnetic run in fifty ended in another state."}, "notes": ["The moments are spins alone, and a site's is that within a sphere whose radius is about 0.4 of its atom's shortest bond. That holds only a third to three quarters of a 4d or 5d ion's spin.", "A label such as O1 counts that element's sites, in the structure's order.", "The values with spin–orbit coupling rest on a further run, with no atom moved and the spins started along c. All the others leave it out.", "The ground state's two gaps alone don't show whether spin–orbit coupling has inverted the bands.", "The magnetic orders were compared without spin–orbit coupling, which is strong on Ir, and can change which is lowest."], "caution": "Some of these results are doubtful; see the notes after them.", "structure": {"cell": {"a": 10.065, "b": 5.94, "c": 6.009, "beta": 124.29}, "sites": [["Sr", "4i", 0.2428, 0, 0.7204], ["La", "2a", 0, 0, 0], ["Ir", "2d", 0, 0.5, 0.5], ["O", "4i", 0.2826, 0, 0.1847], ["O", "8j", 0.0573, 0.265, 0.3303]], "relaxed_in": "r²SCAN", "starting_structure": "a guess, made by putting other elements into a structure that a learned potential had relaxed, and scaling its cell"}, "values": {"magnetic_order": "antiferromagnetic", "kind_of_order_is_decided_in_this_method": true, "net_moment_μB_per_formula_unit": 0.0, "site_moments_μB": {"Ir": [0.83, -0.83], "O1": [0.17, -0.17], "O2": [0.04, -0.04]}, "with_spin_orbit": {"sizes_of_spin_moments_μB": {"Ir": 0.74, "O": {"from": 0.04, "to": 0.15}}}, "without_it_on_the_same_k_points": {"sizes_of_spin_moments_μB": {"Ir": 0.83, "O": {"from": 0.04, "to": 0.17}}}, "list_of_orders": [{"order": "the ground state's order (spins opposed in all of the Ir–Ir pairs at 5.84 Å, none at 6.01 Å and all at 6.03 Å)", "energy_meV_per_magnetic_atom": -6.0}, {"order": "parallel spins", "energy_meV_per_magnetic_atom": 0}, {"order": "spins opposed in half of the Ir–Ir pairs at 5.84 Å, all at 6.01 Å and half at 6.03 Å", "energy_meV_per_magnetic_atom": 3.8}, {"order": "spins opposed in none of the Ir–Ir pairs at 5.84 Å, all at 6.01 Å and all at 6.03 Å", "energy_meV_per_magnetic_atom": 6.9}]}, "ground_state": {"method": "r²SCAN", "program": "dft", "energy_above_hull_meV_per_atom": 41}, "notes_on_the_results": {"notes": ["By their coarse meshes of k-points, the list's energies can be several meV off.", "Another structure of this formula, one built by analogy with a form of Sr₂CeIrO₆, in space group P2_1/c, lies 7 meV per atom below the crystal.", "Spins are opposed in all of the Ir–Ir pairs at 5.84 Å and in none at 5.94 Å. The spins form alternating (100) layers, 4.2 Å apart.", "This is the lowest state found from seven collinear starts. The list's distances and energies, per Ir, are from rougher runs with fewer k-points, on the structure relaxed from parallel spins. With the two compared states relaxed and with the full k-points, this state lies 15.4 meV per Ir below parallel spins. The list leaves out further states, from +6.9 up.", "Without a U, the gap in r²SCAN of a compound with moments on an open d shell can be several times too narrow.", "By the formula's charges, its Ir has four 5d electrons, and in an octahedron spin–orbit coupling usually leaves such an ion with no moment (J = 0). So the real crystal may well have no moments on Ir, and no order of them. In our tests K₂OsBr₆ and Ba₂YIrO₆ kept their moments even with the coupling, though both are really non-magnetic (Warzanowski et al., doi:10.1103/PhysRevB.108.125120, 2023; and Hammerath et al., arXiv:1707.06027, 2017)."]}}